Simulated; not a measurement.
{"film": "amorphous In–Ga oxide (In:Ga = 3:1)", "defect": "one added Cl", "series": "Added Cl atoms in amorphous In–Ga oxide (In:Ga = 3:1), from site to site", "method": "Plane-wave PAW DFT in our DFT code, at the one k-point (¼, ¼, ¼) and at the film's own fixed lattice. r²SCAN found the structures, with the middle of a smooth cutoff at 330 eV in the searches and then at 540 eV. HSE06, DD-PBE0 and HISS are single points at those structures, at 510 eV. DD-PBE0 has 1/ε∞ = 0.255 of exact exchange, by the film's calculated ε∞, and HISS is a double range-separated hybrid. An even number of electrons was relaxed without spin, and then tested for a lower magnetic state in r²SCAN, but not in the hybrids. \"HSE06, relaxed\" is no single point, but has each structure converged again in HSE06. At each charge DFT relaxed starting structures about the site. Where a first round of those gave a form of the wanted sort, with an even number of electrons, a learned potential proposed more. The lowest form of that sort was taken, which needn't be the lowest in the cell. Where hops were searched, it then settled, step by step, into any lower minimum that it reaches with its charge kept, either over less than 0.2 eV or, if that minimum is no hop away, by a way no higher than its lowest hop. The film wasn't annealed about it. Only the ion Cl⁻ was searched, between the film's atoms or in the place of an O that it pushes out. The first starts lay within about 3.5 Å of the chosen O, and were followed wherever they relaxed to. A formation energy has the Fermi level at the same method's conduction edge, counts Cl from ½Cl₂ at rest, and has Kumagai and Oba's correction for a charge's images. The edges are from a 2×2×2 mesh through Γ. Electrons that spread over more than a quarter of the atoms are the band's, and give no value. Atoms' charges and spins, lengths and harmonic wavenumbers are r²SCAN's, the last with all but the defect's own atoms held. A free energy adds the ideal gases, those atoms' modes and an O₂'s spin states, less the chosen O's three modes for each O of the film that those atoms include or replace, and no other change in the film's vibrations or edges. To see whether the glass itself had relaxed, each of r²SCAN's forms was undone and relaxed, which can miss a gain. A form one hop away wasn't, and may include one. It's the end of a hop that was recorded, and others may end lower. In, Ga and Zn count as bonded to O, F or N within 2.65, 2.35 and 2.5 Å, and to Cl within 0.35 more. Two anions are bonded within 2.1 Å, or 2.3 with Cl. A metal's count of O leaves out an added O₂. Its bond to O is broken or made if it passes that length by 0.15 Å on both sides. Coordinates are in Å from the middle of the defect's anions, or from the O that has most of a lone hole, as are a form's distances to the chosen site and to other forms. The film's change leaves out any atom that is added or taken out, with its bonds.", "film's_making": "The film is modelled by 8 cubic, periodic and stoichiometric cells of 180 atoms, with no surface and no hydrogen of their own. A learned potential cooled each from a melt, at 10 K/ps from 1,900 to 700 K, at no pressure. r²SCAN relaxed the cells to zero pressure, though a cube keeps a shear stress of about 1 GPa, and aged them: it put a vacancy (neutral, and +2) or a proton at each O, or a hydride beside each metal atom, relaxed, undid that and relaxed again, and kept any form that was over 0.04 eV lower with no O–O or metal–metal bond. A wider search can still find lower ones. A sputtered or ALD film isn't made so, and its structure may differ.", "known_errors": "At 30 sites of ten such defects in three compositions, r²SCAN's search was repeated with up to twice the starts and other random shakes. Of their 55 forms, 51 kept their energy within 0.05 eV. The other four differed by 0.3 to 0.5 eV (20 to 35% of r²SCAN's mean gap), two each way, so a search can miss a lower form. In cells four times as large, relaxed again in r²SCAN at the lower cutoff and with no new search, 55 formation energies moved by 0.13 eV, and 39 levels by 0.12 (root mean squares; both about 9% of that gap). Those of charged added O, of two holes and of two trapped electrons moved by up to 0.5. At the same structures, 16 r²SCAN levels differed in VASP by 0.04 eV, and 47 formation energies by 0.08 (root mean squares; 3 and 6% of that gap).", "lab_check": "No energy or level of this defect in an amorphous film was compared with a measurement, so those and their trends with composition are unchecked. In crystals, the enthalpies of making ZnCl₂, GaCl₃ and InCl₃ from their metals' oxides and Cl₂, with O₂ given off, were compared with measured ones, at 298 K and with r²SCAN's harmonic modes. HSE06's were 0.06 eV off for each Cl (a root mean square; 25% of these small enthalpies), within our bar of 0.2 eV, r²SCAN's 28%, DD-PBE0's 24% and HISS's 9%. HSE06's changes between metals were off by 12% of the measured changes, within our bar of 50%. None has dispersion, which would lower these open crystals, so errors may cancel there. HSE06's gap of amorphous InGaZnO₄ is 21% under measured ones, and DD-PBE0's and HISS's are 8 to 9% over.", "cell": {"atoms": "In54 Ga18 O108", "side_Å": 13.27, "film's_density_g/cm³": 6.51}, "site": "cell 1, site 102, an O that was chosen at random, apart from its cell's others", "cell's_gap_eV": {"r²SCAN": 1.26, "HSE06": 2.26, "DD-PBE0": 3.0, "HISS": 3.22, "HSE06, relaxed": 2.33}, "calculated_static_permittivity_in_the_correction": 15.0, "charges": [{"charge": "−1", "starting_structures": "45", "it_is": "a chloride ion", "its_anions": [{"atom": "Cl", "its_metals_(and_how_many_O_each_has)": "In at 2.63 Å (6 O), In at 2.72 Å (5 O), In at 2.84 Å (6 O)", "Bader_charge_e": -0.68}], "from_the_chosen_site_Å": 5.29, "film's_change": {"furthest_move": "O by 0.64 Å", "move_over_0.5_Å": "1 O", "bonds_made": "1 Ga–O"}, "atoms_within_3.5_Å_xyz": "Cl 0.00 0.00 0.00; In -0.50 -2.38 0.99; In 2.37 -0.06 1.34; O -2.33 -1.44 -0.10; In -2.51 0.27 1.29; O 1.64 2.01 1.16; O 2.82 -0.38 -0.66; O 1.06 -1.20 2.52; O 0.06 2.29 -1.92; O -1.13 -0.32 -2.82; O -1.61 -1.26 2.48; O -1.18 1.67 2.50; O -2.94 1.30 -0.62; O 0.77 -3.15 -0.51; Ga 0.07 2.88 1.70; In 2.01 2.49 -1.06", "its_own_atoms'_wavenumbers_cm⁻¹": [263, 216, 150], "highest_filled_Kohn–Sham_level,_where_it's_over_the_valence_edge_and_lies_at_the_defect,_from_the_conduction_edge_eV": {"HISS": -2.82}, "formation_energy_eV": {"r²SCAN": -0.09, "HSE06": 0.11, "DD-PBE0": -0.24, "HISS": -0.42, "HSE06, relaxed": 0.07}, "of_which_the_images'_correction_in_r²SCAN_eV": 0.09, "to_add_for_a_free_energy_eV": {"against": "1 bar of Cl₂", "100 °C": 0.35}}], "note_on_the_runs": "A run of rough relaxations has up to four, with the time of all and the steps of the longest.", "run_times": ["rough r²SCAN relaxations of a search, in our DFT code, 13 runs (180 to 181 atoms): 324 to 1,073 s each on 4 vCPUs (AMD EPYC, Intel Xeon).", "relaxations with a learned potential, and not DFT (181 atoms): 7 s on one shared H100.", "r²SCAN relaxation and single point, in our DFT code (181 atoms): 604 s on 8 vCPUs (Intel Xeon).", "single points in HSE06, DD-PBE0, HISS, with the search for lower states, in our DFT code (181 atoms): 69 s on one H100.", "HSE06 relaxation and single point, in our DFT code (181 atoms): 31 s on one H100.", "r²SCAN force constants by finite differences, in our DFT code, 2 runs (180 to 181 atoms): 253 to 294 s each on 8 vCPUs (AMD EPYC).", "the molecule Cl₂ in each method, with its modes, in our DFT code (2 atoms): 215 s on 8 vCPUs (AMD EPYC 9755).", "rough r²SCAN relaxations of a search, in our DFT code (180 atoms): 10 s on one H200.", "r²SCAN relaxation and single point, in our DFT code (180 atoms): 19 s on one H200.", "single points in HSE06, DD-PBE0, HISS, with the search for lower states, in our DFT code (180 atoms): 48 s on one H200.", "HSE06 relaxation and single point, in our DFT code (180 atoms): 31 s on one H200.", "single points in r²SCAN, HSE06, DD-PBE0, HISS, with the search for lower states, in our DFT code (180 atoms): 139 s on one H200.", "single points in HSE06, with the search for lower states, in our DFT code (180 atoms): 42 s on one H200."]}